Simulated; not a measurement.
{"formula": "Sr7Zr(BO3)6", "space_group": "R-3", "property": "Bader charges", "method": {"name": "r²SCAN, with Bader's analysis of the density", "program": "our DFT code", "known_error": "In our tests on over 100 crystals, our DFT code's and VASP's mean charges of an element differed by 0.01 e in the median, and by about 0.3 e at most, in perchlorates, where our DFT code's match a calculation with all the electrons."}, "notes": ["Sites are numbered by element in the order of the structure's list, and are given only where an element's atoms differ by 0.05 e or more.", "A Bader charge is not an oxidation state: in a salt it's usually smaller, and in an alloy it also counts how the atoms share the space.", "Our own script averages the atoms' charges, and gives any maximum of the density on a bond between two like atoms of a non-metal or metalloid to those atoms.", "The remaining notes are on the crystal's structure and ground state.", "The gap in r²SCAN is typically 20 to 30% too narrow, by our tests."], "values": {"mean_charges_e": {"Sr": 1.66, "Zr": 2.7, "B": 2.39, "O": -1.59}, "charges_of_unlike_sites_e": {"O1": -1.62, "O2": -1.55, "O3": -1.61}, "mean_basin_volumes_Å3": {"Sr": 17.0, "Zr": 9.8, "B": 1.6, "O": 16.0}}, "structure": {"cell": {"a": 12.512, "c": 9.447}, "sites": [["Sr", "3a", 0, 0, 0], ["Sr", "18f", 0.0415, 0.4619, 0.3178], ["Zr", "3b", 0, 0, 0.5], ["B", "18f", 0.055, 0.1997, 0.2426], ["O", "18f", 0.0093, 0.744, 0.7973], ["O", "18f", 0.0424, 0.1576, 0.3837], ["O", "18f", 0.0501, 0.8678, 0.1564]], "relaxed_in": "r²SCAN", "starting_structure": "a calculated one from the Materials Cloud three-dimensional crystals database, as copied in the data set Massive Atomic Diversity"}, "ground_state": {"method": "r²SCAN", "program": "our DFT code", "energy_above_hull_meV_per_atom": 0, "magnetic_order": "none"}, "run_times": {"this_property": ["Our DFT code, r²SCAN single point with Bader charges (32 atoms, 100 k-points): 13 s on 16 vCPUs (Intel Xeon)."]}}